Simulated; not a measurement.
{"title": "Cl* + H* → HCl(g), with both atoms from the first of two neighbouring top atoms that aren't dimerised (SiH–Cl and SiH–H) on otherwise H-covered Si(001)-2×1, strained by +1.5% in its plane", "sort": "recombinative desorption", "process": "epitaxy on Si from the vapour, or its doping, pretreatment or contamination", "equation": "Cl* + H* → HCl(g)", "surface": "H-covered Si(001)-2×1, strained by +1.5% in its plane: rows of dimers, of which one in eight is opened into two units like those of the dihydride. Each dangling bond bears H, except at the reacting site. The site is two neighbouring top atoms that aren't dimerised (Si and Si), of which the first bears Cl and the second H. Each also has an outer H. In this step both atoms leave the first. A later move of H from the second, which would give a monohydride dimer, wasn't sought. In the equation, * marks a group on the surface.", "series": [{"series": "recombinative desorption, as the site changes (reaction: Cl* + H* → HCl(g); crystal: Si; face: (001)-2×1; cover of the other sites: H; strain: strained by +1.5% in its plane)", "what_changes": "the site", "here": "with both atoms from the first of two neighbouring top atoms that aren't dimerised (SiH–Cl and SiH–H)"}, {"series": "recombinative desorption, as the strain changes (reaction: Cl* + H* → HCl(g); crystal: Si; face: (001)-2×1; cover of the other sites: H; with both atoms from the first of two neighbouring top atoms that aren't dimerised (SiH–Cl and SiH–H))", "what_changes": "the strain", "here": "strained by +1.5% in its plane"}, {"series": "recombinative desorption, as the reaction changes (crystal: Si; face: (001)-2×1; cover of the other sites: H; site: two neighbouring top atoms that aren't dimerised, of which only the first reacts; strain: strained by +1.5% in its plane)", "what_changes": "the reaction", "here": "Cl* + H* → HCl(g), with both atoms from the first of two neighbouring top atoms that aren't dimerised (SiH–Cl and SiH–H)"}, {"series": "recombinative desorption, as the crystal changes (reaction: Cl* + H* → HCl(g); face: (001)-2×1; cover of the other sites: H; site: two neighbouring top atoms that aren't dimerised, of which only the first reacts; strain: strained by +1.5% in its plane)", "what_changes": "the crystal", "here": "Si, with both atoms from the first of two neighbouring top atoms that aren't dimerised (SiH–Cl and SiH–H)"}], "method": {"slab": "The slab has 7 atomic layers, and was built, before its strain, at the bulk's r²SCAN+rVV10 lattice constants. Its lowest two layers are held, as is the underside's ending of H. The top's reconstruction and cover were chosen, and weren't tested against others. For this record DFT relaxed all but the 64 held atoms of the slab's 162 (Si₁₁₂H₄₉Cl), in a periodic cell of 15.61 by 15.61 Å at 90° (2.44 nm²) that is 25 Å high.", "dft": "Plane-wave PAW DFT in our DFT code, with a cutoff of 510 eV (around which the plane waves fade out), the single k-point (0.25, 0.25), Gaussian smearing of 0.02 eV and a dipole correction. Each gas is one molecule in a box, at the same cutoff. Structures were converged on r²SCAN+rVV10's own forces, to 0.03 eV/Å unless a doubt says otherwise, by our optimiser, in which a learned potential only chooses the next point. Each energy is then a single point with a search for lower electronic states, magnetic ones included. The values in HSE06-D3(BJ), rev-vdW-DF2, RPBE and ωB97M-V are such single points on r²SCAN+rVV10's structures, and not those methods' own minima or saddles. RPBE has no dispersion term, so can put a state that dispersion binds, as it does a large adsorbed molecule, far too high.", "search": "Paths were searched with the potential PET-MAD (PET-MAD-S 1.6, learned from r²SCAN without spin), with D3(BJ) added. From 1 choice of reacting atoms it relaxed 95 poses with the bonds half made, tried to climb from 1 of them to saddles, and drove the bonds from 10 other starts, and found 11 paths, repeats included. One of the lowest paths was then tried in DFT. Each saddle has a negative curvature in DFT, and was followed down on both sides. A lower path, or another reaction altogether, may exist.", "clusters": "A value “on a cluster” is the slab's in ωB97M-V, plus the named method's less ωB97M-V's on H11ClSi4, which is cut from each structure around the reacting atoms, with H on its 8 cut bonds. A gas is its own cluster. Those runs are our DFT code's, all-electron and scalar-relativistic, with the functionals in x2c-TZVPPall with added diffuse functions, and with no counterpoise correction. CCSD(T) is on restricted Hartree–Fock orbitals, with a frozen core and frozen natural orbitals, in x2c-TZVPPall, and MP2 adds the step to x2c-QZVPPall with diffuse functions, without extrapolating. Whatever the cluster leaves out, such as most of a molecule's binding by dispersion, stays the hybrid's. As a test of the cut, the change from r²SCAN+rVV10 to ωB97M-V in the barrier differs by 0.10 eV between cluster and slab, or 4% of that value.", "zero_point_terms": "They are harmonic, from the vibrations of 6 atoms at and around the reacting bonds, with all the others held. Each is for r²SCAN+rVV10's own states, and needn't suit a method whose value is between others.", "warnings": "The optimiser's points go through the program's interface for dynamics, which can warn of a trajectory's energy whenever the search jumps to an unrelated structure. A real change of electronic state at a given structure shows against its single point, and is then listed as a doubt."}, "known_errors": ["This sort of step missed our check against measurements. Against 6 measured barriers to the desorption of H₂ from Si, Ge and diamond, and of HCl and HBr from Ge, with zero-point terms added and the lowest of our mechanisms for each, r²SCAN+rVV10 was off by 0.33 eV on average (15% of their mean size), and too high in 4. On the same structures the error was 0.34 eV (15%) in HSE06-D3(BJ), 0.43 eV (19%) in rev-vdW-DF2, 0.49 eV (21%) in RPBE. Of 8 differences over 0.3 eV between those cases, r²SCAN+rVV10 had the right sign in 8, and was off by 0.63 eV (39%) on average. Most of the references rest on desorption peaks with an assumed prefactor, and are uncertain by about 15%. The largest misses, on diamond, are each for one mechanism. ", "In 94 random steps of this kind, a second search with two to four times the tries found a path more than 0.1 eV lower, or one with no barrier, in 6, where barriers averaged 1.0 eV. Six slower ones hadn't ended, and neither search can find a mechanism that wasn't among its routes.", "On our structures, mostly of non-metals, VASP's single points repeated 133 of r²SCAN+rVV10's barriers to 0.008 eV on average (1% of their mean size), and 159 reaction energies to 0.012 eV (1%). A finer k-mesh moved such values by under 0.01 eV on average (under 1%), and by 0.17 eV at most.", "Energies are electronic ones, extrapolated to no smearing, with no zero-point, thermal or entropy terms and no spin–orbit coupling. They hold for this slab and coverage, and the slab's size wasn't varied for this case."], "reacting_bonds": {"site_and_mechanism": "both atoms leave one Si atom", "bonds_to_form": ["H145–Cl162"], "bonds_to_break": ["Si11–H145"], "bonds_free_to_break_or_stay": ["Si11–Cl162"]}, "outcome": "One saddle was found on the path.", "values": [{"quantity": "barrier", "definition": "The energy of the saddle less that of the surface before the step.", "eV": {"r²SCAN+rVV10": 2.72, "CCSD(T) on a cluster": 2.99, "HSE06-D3(BJ)": 2.72, "rev-vdW-DF2": 2.46, "RPBE": 2.36, "ωB97M-V": 2.98}, "agreement": "The slab's 4 methods with dispersion span 0.52 eV, or 19% of r²SCAN+rVV10's value.", "zero_point_term_to_add_eV": {"r²SCAN+rVV10": -0.11}}, {"quantity": "reverse barrier", "definition": "The energy of the saddle less that of the path's end.", "eV": {"r²SCAN+rVV10": 0.49, "CCSD(T) on a cluster": 0.56, "HSE06-D3(BJ)": 0.54, "rev-vdW-DF2": 0.45, "RPBE": 0.48, "ωB97M-V": 0.57}, "agreement": "The slab's 4 methods with dispersion span 0.12 eV, or 24% of r²SCAN+rVV10's value.", "zero_point_term_to_add_eV": {"r²SCAN+rVV10": -0.02}}, {"quantity": "reaction energy", "definition": "The energy of the products apart less that of the surface before the step. It's negative where the step releases energy. The surface after was relaxed from this path's end, and may not be in its lowest form.", "eV": {"r²SCAN+rVV10": 2.53, "CCSD(T) on a cluster": 2.62, "HSE06-D3(BJ)": 2.5, "rev-vdW-DF2": 2.29, "RPBE": 1.91, "ωB97M-V": 2.63}, "agreement": "The slab's 4 methods with dispersion agree on the sign, and span 0.34 eV, or 13% of r²SCAN+rVV10's value. RPBE, without dispersion, has the same sign as r²SCAN+rVV10.", "zero_point_term_to_add_eV": {"r²SCAN+rVV10": -0.12}}, {"quantity": "reaction energy before anything leaves", "definition": "The energy of the path's end less that of the surface before the step.", "eV": {"r²SCAN+rVV10": 2.23, "CCSD(T) on a cluster": 2.42, "HSE06-D3(BJ)": 2.18, "rev-vdW-DF2": 2.01, "RPBE": 1.88, "ωB97M-V": 2.41}, "agreement": "The slab's 4 methods with dispersion agree on the sign, and span 0.40 eV, or 18% of r²SCAN+rVV10's value. RPBE, without dispersion, has the same sign as r²SCAN+rVV10.", "zero_point_term_to_add_eV": {"r²SCAN+rVV10": -0.09}}, {"quantity": "desorption energy of what leaves", "definition": "The energy of the products apart less that of the path's end. It includes the surface's relaxation afterwards, and no barrier to it was searched for.", "eV": {"r²SCAN+rVV10": 0.3, "CCSD(T) on a cluster": 0.2, "HSE06-D3(BJ)": 0.32, "rev-vdW-DF2": 0.28, "RPBE": 0.03, "ωB97M-V": 0.22}, "agreement": "The slab's 4 methods with dispersion agree on the sign, and span 0.10 eV, or 33% of r²SCAN+rVV10's value.", "zero_point_term_to_add_eV": {"r²SCAN+rVV10": -0.03}}], "rate_constants": {"about": "log₁₀ of rates in s⁻¹ over one saddle at one site, by harmonic transition-state theory. Each takes its method's energies, and r²SCAN+rVV10's quantum vibrations of the atoms that the zero-point terms cover, with those under 50 cm⁻¹ raised to that. The spread is that of the methods with dispersion. It isn't the whole error, since tunnelling, other paths, anharmonic motion and the other atoms' entropy are left out. None is given where a barrier is too low for the theory, or from a molecule that the method binds by under 3kT. They haven't been checked against measurements, and aren't rates of growth or etching.", "tables": [{"of": "From the surface before the step over the saddle.", "rates": [{"celsius": 400, "log10_per_second": {"r²SCAN+rVV10": -6.0, "CCSD(T) on a cluster": -8.0, "HSE06-D3(BJ)": -6.0, "rev-vdW-DF2": -4.1, "RPBE": -3.3, "ωB97M-V": -8.0}, "spread_in_decades": 3.9}, {"celsius": 600, "log10_per_second": {"r²SCAN+rVV10": -1.4, "CCSD(T) on a cluster": -2.9, "HSE06-D3(BJ)": -1.4, "rev-vdW-DF2": 0.1, "RPBE": 0.7, "ωB97M-V": -2.9}, "spread_in_decades": 3.0}, {"celsius": 800, "log10_per_second": {"r²SCAN+rVV10": 1.5, "CCSD(T) on a cluster": 0.2, "HSE06-D3(BJ)": 1.5, "rev-vdW-DF2": 2.7, "RPBE": 3.2, "ωB97M-V": 0.2}, "spread_in_decades": 2.5}, {"celsius": 1000, "log10_per_second": {"r²SCAN+rVV10": 3.4, "CCSD(T) on a cluster": 2.4, "HSE06-D3(BJ)": 3.4, "rev-vdW-DF2": 4.4, "RPBE": 4.9, "ωB97M-V": 2.4}, "spread_in_decades": 2.0}]}, {"of": "Backwards from the path's end over the saddle. The molecule can desorb instead, so this doesn't rank gases by how readily they react.", "rates": [{"celsius": 400, "log10_per_second": {"r²SCAN+rVV10": 9.1, "CCSD(T) on a cluster": null, "HSE06-D3(BJ)": 8.7, "rev-vdW-DF2": 9.4, "RPBE": null, "ωB97M-V": 8.5}}, {"celsius": 600, "log10_per_second": {"r²SCAN+rVV10": 9.9, "CCSD(T) on a cluster": null, "HSE06-D3(BJ)": 9.6, "rev-vdW-DF2": 10.1, "RPBE": null, "ωB97M-V": null}}, {"celsius": 800, "log10_per_second": {"r²SCAN+rVV10": null, "CCSD(T) on a cluster": null, "HSE06-D3(BJ)": 10.2, "rev-vdW-DF2": null, "RPBE": null, "ωB97M-V": null}}]}]}, "states": {"about": "All of these are r²SCAN+rVV10's, unless a key names another method. An atom's number is its place in the cell, and a bonded neighbour is any atom within about 1.3 times the sum of the covalent radii, which at a saddle can be a mere contact. Energies count from the surface before the step, with any arriving gas far away. An imaginary wavenumber is from DFT's curvature along a direction that the optimiser's model gave, so its size is a lower limit. Stiff vibrations are the harmonic ones above 1300 cm⁻¹, of the atoms around the reacting bonds alone. Bader's charges are left out where their basins were doubtful, and on a slab with covalent bonds between like atoms, where their signs can mislead. Löwdin's are on another scale, and are too positive by the electrons that their orbitals miss, as their mean shows. A slab's gap and edges are those of the whole thin slab at its k-points, surface states and underside included, so they aren't the material's own. Those points omit Γ, so they can overstate even the slab's gap, and serve only to compare states. Where a molecule has no bound empty level, its LUMO is a state of its box. The dipole is the whole cell's, and is positive where its positive end is on top.", "in_order": [{"state": "the surface before the step", "is": "a minimum", "energy_eV": 0.0, "lengths_Å": {"H145–Cl162": 2.82, "Si11–H145": 1.49, "Si11–Cl162": 2.07}, "stiff_vibrations_per_cm": [2154, 2194], "bonded_neighbours_Å": {"Si11": "H145 1.49, Cl162 2.07, Si23 2.37, Si27 2.37", "H145": "Si11 1.49", "Cl162": "Si11 2.07"}, "loewdin_charges_e": {"Si11": 0.49, "H145": -0.09, "Cl162": -0.24, "mean of all atoms": 0.04}, "gap_eV": {"r²SCAN+rVV10": 1.83, "HSE06-D3(BJ)": 2.29}, "band_edges_from_the_vacuum_eV": {"r²SCAN+rVV10": {"highest_filled": -5.51, "lowest_empty": -3.68}, "HSE06-D3(BJ)": {"highest_filled": -5.77, "lowest_empty": -3.48}}, "dipole_e_Å": 0.05}, {"state": "the path's start", "is": "a minimum", "energy_eV": 0.0, "lengths_Å": {"H145–Cl162": 2.82, "Si11–H145": 1.49, "Si11–Cl162": 2.07}}, {"state": "the saddle", "is": "a saddle", "energy_eV": 2.72, "lengths_Å": {"H145–Cl162": 1.45, "Si11–H145": 1.8, "Si11–Cl162": 2.9}, "angles_deg": {"Si11–H145–Cl162": 126, "Si11–Cl162–H145": 30}, "imaginary_wavenumber_per_cm": 132, "stiff_vibrations_per_cm": [2165], "bonded_neighbours_Å": {"Si11": "H145 1.80, Si23 2.35, Si27 2.36", "H145": "Cl162 1.45, Si11 1.80", "Cl162": "H145 1.45"}, "loewdin_charges_e": {"Si11": 0.14, "H145": 0.16, "Cl162": -0.25, "mean of all atoms": 0.04}, "gap_eV": {"r²SCAN+rVV10": 1.33, "HSE06-D3(BJ)": 1.79}, "dipole_e_Å": -0.1}, {"state": "the path's end", "is": "a minimum", "energy_eV": 2.23, "lengths_Å": {"H145–Cl162": 1.34, "Si11–H145": 2.23, "Si11–Cl162": 3.49}, "stiff_vibrations_per_cm": [1667, 2160], "bonded_neighbours_Å": {"Si11": "H161 1.72, Si23 2.40, Si27 2.40", "H145": "Cl162 1.34", "Cl162": "H145 1.34"}, "loewdin_charges_e": {"Si11": 0.03, "H145": 0.2, "Cl162": -0.25, "mean of all atoms": 0.04}, "gap_eV": {"r²SCAN+rVV10": 1.64, "HSE06-D3(BJ)": 2.1}, "dipole_e_Å": -0.17, "other_bonds_since_the_reactants": "Si11–H161 formed"}, {"state": "the surface after the step", "is": "a minimum", "stiff_vibrations_per_cm": [1579], "bonded_neighbours_Å": {"Si11": "H161 1.73, Si27 2.41, Si23 2.41"}, "loewdin_charges_e": {"Si11": 0.02, "mean of all atoms": 0.04}, "gap_eV": {"r²SCAN+rVV10": 1.56, "HSE06-D3(BJ)": 2.0}, "band_edges_from_the_vacuum_eV": {"r²SCAN+rVV10": {"highest_filled": -5.2, "lowest_empty": -3.64}, "HSE06-D3(BJ)": {"highest_filled": -5.43, "lowest_empty": -3.43}}, "dipole_e_Å": 0.12, "other_bonds_since_the_reactants": "Si11–H161 formed"}, {"state": "the leaving gas", "is": "a molecule of HCl", "lengths_Å": {"H145–Cl162": 1.28}, "stiff_vibrations_per_cm": [2971], "bonded_neighbours_Å": {"H145": "Cl162 1.28", "Cl162": "H145 1.28"}, "loewdin_charges_e": {"H145": 0.28, "Cl162": -0.19, "mean of all atoms": 0.05}, "homo_lumo_gap_eV": {"r²SCAN+rVV10": 7.77, "HSE06-D3(BJ)": 8.29}}]}, "structures": {"about": "Positions in Å of the reacting groups and the atoms that hold them, with the vacuum along +z. The slab is periodic in its plane, so two bonded atoms may be printed a cell apart. The minima and saddles are r²SCAN+rVV10's.", "the path's start": "Si11 7.49 7.80 14.94; Si23 7.87 5.83 13.69; Si27 7.87 9.78 13.69; H145 6.02 7.80 15.17; H161 10.88 7.80 16.13; Cl162 8.27 7.80 16.87", "the saddle": "Si11 7.21 7.80 14.84; Si23 7.90 5.87 13.69; Si27 7.89 9.74 13.69; H145 7.09 7.80 16.63; H161 10.50 7.80 15.94; Cl162 8.19 7.81 17.57", "the path's end": "Si11 8.04 7.80 15.15; Si23 7.90 5.89 13.70; Si27 7.91 9.71 13.71; H145 8.62 8.63 17.14; H161 9.75 7.77 15.30; Cl162 9.36 9.36 17.99"}, "run_times": ["relaxations with the learned potential PET-MAD and D3(BJ) (162 atoms): 31 s on 8 vCPUs (Intel Xeon).", "search for the step's paths with the learned potential PET-MAD and D3(BJ) (162 atoms): 1,586 s on 16 vCPUs (Intel Xeon).", "r²SCAN+rVV10 relaxation in our DFT code, with the learned potential PET-MAD choosing the steps, 2 runs (160 to 162 atoms): 54 to 78 s each on 16 vCPUs (AMD EPYC).", "r²SCAN+rVV10 single point in our DFT code, with a search for lower electronic states, 6 runs (160 to 162 atoms): 109 to 553 s each on 16 vCPUs (AMD EPYC, Intel Xeon).", "r²SCAN+rVV10 search for saddles and their ends in our DFT code, with the learned potential PET-MAD choosing the steps (162 atoms): 629 s on 16 vCPUs (AMD EPYC).", "r²SCAN+rVV10 relaxation of a molecule in our DFT code, with the learned potential PET-MAD choosing the steps (2 atoms): 22 s on 8 vCPUs (AMD EPYC).", "r²SCAN+rVV10 single point of a molecule in our DFT code, with a search for lower electronic states (2 atoms): 17 s on 8 vCPUs (AMD EPYC).", "rev-vdW-DF2 single point of a molecule in our DFT code, with a search for lower electronic states (2 atoms): 15 s on 8 vCPUs (AMD EPYC).", "RPBE single point of a molecule in our DFT code, with a search for lower electronic states (2 atoms): 9 s on 8 vCPUs (AMD EPYC).", "HSE06-D3(BJ) single point of a molecule in our DFT code, with a search for lower electronic states (2 atoms): 15 s on 8 vCPUs (AMD EPYC).", "ωB97M-V single point of a molecule in our DFT code, with a search for lower electronic states (2 atoms): 46 s on 8 vCPUs (AMD EPYC).", "rev-vdW-DF2 single point in our DFT code, with a search for lower electronic states (162 atoms): 101 s on 16 vCPUs (AMD EPYC).", "RPBE single point in our DFT code, with a search for lower electronic states (162 atoms): 56 s on 16 vCPUs (AMD EPYC).", "HSE06-D3(BJ) single point in our DFT code, with a search for lower electronic states (162 atoms): 20 s on one H200.", "ωB97M-V single point in our DFT code, with a search for lower electronic states (162 atoms): 59 s on one H200.", "rev-vdW-DF2 single points on 3 structures in our DFT code, with a search for lower electronic states (162 atoms): 343 s on 16 vCPUs (AMD EPYC).", "RPBE single points on 3 structures in our DFT code, with a search for lower electronic states (162 atoms): 225 s on 16 vCPUs (AMD EPYC).", "HSE06-D3(BJ) single points on 3 structures in our DFT code, with a search for lower electronic states (162 atoms): 68 s on one H200.", "ωB97M-V single points on 3 structures in our DFT code, with a search for lower electronic states (162 atoms): 190 s on one H200.", "r²SCAN+rVV10 force constants by finite differences in our DFT code, 4 runs (160 to 162 atoms): 355 to 727 s each on 16 vCPUs (Intel Xeon).", "r²SCAN+rVV10 force constants by finite differences in our DFT code (2 atoms): 35 s on 8 vCPUs (AMD EPYC).", "single points of a molecule or a capped cluster in HSE06-D3(BJ), ωB97M-V, r²SCAN+rVV10, in a triple-zeta basis, in our DFT code, 5 runs (2 to 16 atoms): 6 to 15 s each on 8 vCPUs (AMD EPYC).", "CCSD(T) of a molecule or a capped cluster in a triple-zeta basis, with MP2 in a quadruple-zeta one, in our DFT code, 5 runs (2 to 16 atoms): 5 to 100 s each on 8 vCPUs (AMD EPYC)."]}